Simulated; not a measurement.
{"formula": "CaMgPt2Ge2", "space_group": "P-3m1", "property": "electric field gradients and quadrupole couplings", "method": {"name": "r²SCAN", "program": "dft", "known_error": "These runs use's own PAW data, which differ from the ground state's."}, "notes": ["The gradients are for atoms at rest. Vzz is the tensor's principal value of largest size. A coupling is the size of eQVzz/h, for the isotope's tabulated quadrupole moment Q (Stone, IAEA, INDC(NDS)-0833, 2021).", "Spin–orbit coupling is left out, which can move the gradients at and beside Pt. In our tests it moved some heavy elements' by next to nothing, and Bi's in Bi₂Se₃ by over half.", "We haven't compared a gradient at Pt with measurement, so the known error doesn't cover it."], "caution": "Some of these results are doubtful; see the notes after them.", "structure": {"cell": {"a": 4.312, "c": 7.014}, "sites": [["Ca", "1a", 0, 0, 0], ["Mg", "1b", 0, 0, 0.5], ["Pt", "2d", "1/3", "2/3", 0.306], ["Ge", "2d", "1/3", "2/3", 0.7097]], "relaxed_in": "r²SCAN", "starting_structure": "a calculated one from the Alexandria database"}, "values": {"sites": {"Ca": {"Vzz_1e21_V_per_m2": -0.67, "asymmetry": 0.0, "isotope": "43Ca", "quadrupole_coupling_size_MHz": 0.658, "highest_NQR_line_MHz": 0.141}, "Mg": {"Vzz_1e21_V_per_m2": 0.85, "asymmetry": 0.0, "isotope": "25Mg", "quadrupole_coupling_size_MHz": 4.08, "highest_NQR_line_MHz": 1.22}, "Pt": {"Vzz_1e21_V_per_m2": 20.2, "asymmetry": 0.0, "Vzz_axis": "along c"}, "Ge": {"Vzz_1e21_V_per_m2": 14.2, "asymmetry": 0.0, "isotope": "73Ge", "quadrupole_coupling_size_MHz": 67.3, "highest_NQR_line_MHz": 11.2}}}, "ground_state": {"method": "r²SCAN", "program": "dft", "energy_above_hull_meV_per_atom": 0, "magnetic_order": "none"}, "notes_on_the_results": {"notes": ["By Löwdin's projections in the DFT code, Pt's d orbitals hold 9.11 electrons, and dxy + dx²−y² − (dxz + dyz)/2 − dz² is −0.06, with z along the axis of Vzz. These counts move charge from anions to cations, so they compare only between sites with like neighbours, and to about 0.03 electron. A positive imbalance makes Vzz more positive, but uneven p orbitals, which aren't counted, often outweigh it.", "The gradient at Pt is what is left of large parts that cancel.", "At Ca, Mg and Ge, a coarser mesh of k-points may change the gradient by up to a quarter, or by 0.04 × 10²¹ V/m² where it is small."]}, "run_times": {"this_property": ["r²SCAN single point with electric field gradients (6 atoms, 4,356 k-points): 90 s on 4 vCPUs (Intel Xeon).", "r²SCAN single point with electric field gradients on a coarser k-mesh as a check (6 atoms, 2,025 k-points): 53 s on 4 vCPUs (Intel Xeon).", "r²SCAN single point (6 atoms, 972 k-points): 19 s on 4 vCPUs (AMD EPYC).", "Together these used 11 vCPU-minutes."]}}